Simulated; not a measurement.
{"formula": "Ba2ZnSi2O7", "space_group": "C2/c", "property": "the electronic and static permittivities, Born charges and optical vibrations at Γ", "method": {"name": "a repeat of the dielectric response, starting from the crystal as relaxed in r²SCAN", "program": "VASP 6.6.1", "run_in": "r²SCAN", "the_first_calculation_was_run_in": "r²SCAN", "as_run": ["VASP calculated the response to a field from finite fields, and the vibrations at Γ from displacements in r²SCAN, for the crystal as our DFT code relaxed it."], "by_quantity": ["birefringence: r²SCAN, of the electrons alone, at long wavelengths; in size", "refractive index: r²SCAN, of the electrons alone, at long wavelengths"], "the_first_calculation_in_general": "Perturbation theory gives the electronic permittivity and, except in most magnets, the Born charges. Where it can't take the ground state's functional, another stands in. Harmonic vibrations give the ions' part. Against measurements, r²SCAN's electronic permittivity was typically 5% off (HSE06's 2%), at worst 31% high or 66% low, and the top frequency 3%. Across 120 crystals, r²SCAN's static permittivity was typically 4% off below 20, and 21% above. Our DFT code gives the electrons' response and force constants. A repeat uses VASP. Our own scripts take slopes where runs give only forces or Berry phases, impose symmetry and sum rules, find the modes, and apply Gonze and Lee's formulas.", "caveats": ["VASP's response to a field is on a fixed k-mesh, and unlike our DFT code's has no test of its own error."]}, "notes": ["VASP calculated the response to a field from finite fields, and the vibrations at Γ from displacements in r²SCAN, for the crystal as our DFT code relaxed it.", "VASP's response to a field is on a fixed k-mesh, and unlike our DFT code's has no test of its own error. We set its finite fields up to 2.5 times as strong as those from which VASP warns of tunnelling."], "values": {"electronic_permittivity": 2.99, "static_permittivity": 9.0, "refractive_index": 1.728, "birefringence": 0.024, "lowest_optical_vibration_at_Γ_in_cm⁻¹": 71, "highest_vibration_at_Γ_without_the_longitudinal_shift_in_cm⁻¹": 983, "highest_vibration_at_Γ_with_the_longitudinal_shift_in_cm⁻¹": 1050}, "structure": {"cell": {"a": 8.44, "b": 10.74, "c": 8.448, "beta": 111.07}, "sites": [["Ba", "8f", 0.2263, 0.0424, 0.4738], ["Zn", "4e", 0, 0.7416, 0.25], ["Si", "8f", 0.1141, 0.2816, 0.1371], ["O", "4e", 0, 0.3333, 0.25], ["O", "8f", 0.0286, 0.3525, 0.9555], ["O", "8f", 0.1093, 0.1323, 0.1322], ["O", "8f", 0.199, 0.1573, 0.7649]], "relaxed_in": "r²SCAN", "starting_structure": "a measured one from the Crystallography Open Database"}, "notes_on_the_results": {"notes": ["Electronic permittivity ε∞, with the ions held: 2.98 along b, and from 2.95 to 3.03 in the plane of a and c, with a mean of 2.99. Well below the gap and above the vibrations, the mean gives a refractive index of 1.728, and the birefringence is 0.024.", "Born charges in e, as means over directions, with their range over an element's sites: Ba +2.66, Zn +2.04, Si +2.95, O −1.96 to −1.86.", "Static permittivity, with the ions free and the cell held: 7.53 along b, and from 9.61 to 9.78 in the plane of a and c, with a mean of 8.97. Of the 5.99 that the ions add to the mean, 1.24 comes from the vibration at 169 cm⁻¹ (kinetic energy 67% O and 21% Zn), 0.84 from that at 116 cm⁻¹ (43% Ba, 25% Zn, 21% O and 12% Si) and 0.74 from that at 187 cm⁻¹ (47% O, 22% Si, 16% Zn and 14% Ba). The lowest vibration that adds 0.1 or more is at 87 cm⁻¹ (91% Ba), and adds 0.11. The polar vibrations' mean frequency, weighted by what each adds and taken over inverse squares, is 160 cm⁻¹.", "Optical vibrations at Γ, without the longitudinal shift, run from 71 to 983 cm⁻¹, and number 69. The lowest one's kinetic energy is 46% O, 26% Zn and 18% Ba, and the highest one's 54% O and 46% Si. With the field that a long polar wave brings, the highest frequency in any direction is 1050 cm⁻¹."]}, "run_times": {"this_calculation": ["VASP, r²SCAN finite-field permittivity and Born charges with their ground state (24 atoms, 3×3×3 k-mesh): 30 min on 16 vCPUs (Intel Xeon).", "VASP, r²SCAN forces in one displaced cell for Γ phonons, 42 runs (24 atoms, 30 k-points): 2.5 to 7.6 min each on 16 vCPUs, summing to 3.8 h.", "Together these used 68 vCPU-hours."]}}